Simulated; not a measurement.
{"formula": "Sr2IrCuC", "space_group": "P4/mmm", "property": "band gap", "method": {"name": "HSE06, without phonons or spin–orbit coupling", "program": "dft", "known_error": "In our tests HSE06 closed several narrow gaps, of up to 0.3 eV, and an optical one of 0.75 eV. A zero can also be false where the real crystal has a lower symmetry."}, "values": {"band_gap_eV": 0.0, "band_gap_with_spin_orbit_eV": null}, "structure": {"cell": {"a": 5.459, "c": 3.835}, "sites": [["Sr", "2e", 0, 0.5, 0.5], ["Ir", "1a", 0, 0, 0], ["Cu", "1c", 0.5, 0.5, 0], ["C", "1b", 0, 0, 0.5]], "relaxed_in": "r²SCAN", "starting_structure": "a calculated one from the Alexandria database"}, "ground_state": {"method": "r²SCAN", "program": "dft", "energy_above_hull_meV_per_atom": 95, "band_gap_eV": 0.0, "band_gap_with_spin_orbit_eV": 0.0, "magnetic_order": "none"}, "notes_on_the_results": {"notes": ["HSE06 with spin–orbit coupling wasn't run, since so plain a metal would have no gap with it either."]}, "run_times": {"this_property": ["HSE06 single point with band energies (5 atoms, 175 k-points, bands at 11 k-points): 13 s on 16 vCPUs (AMD EPYC)."]}}